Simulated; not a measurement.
{"formula": "Li3CuU2S6", "space_group": "P-1", "property": "magnetic ground state among collinear orders", "method": {"name": "r²SCAN", "program": "dft", "known_error": "On compounds of Ce, Yb and the actinides in our tests, it told rightly whether a magnet has a net moment or is an antiferromagnet in 29 of 41, and gave moments to 30 of 43 that have no magnetic order. Its competing phases and elements may have used any of our builds. Put on one zero, their energies agreed within 0.13 meV per atom in nine of ten, but about one magnetic run in fifty ended in another state."}, "notes": ["The moments are spins alone, and a site's is that within a sphere whose radius is about 0.4 of its atom's shortest bond.", "A label such as U1 counts that element's sites, in the structure's order.", "The values with spin–orbit coupling rest on a further run, with no atom moved and the spins started along c. All the others leave it out. A small change in an actinide's spin doesn't show that the coupling matters little.", "The polarisation is averaged over about 0.1 eV.", "A partly filled 5f shell has several states in r²SCAN, and a calculation can end in one that is up to 0.1 eV per atom above the lowest, with another gap and another ranking of the magnetic orders. An order of the 5f electrons can distort a crystal far more here than it really does: in our tests it strained a cubic one by 3.5%.", "The moments on uranium are the spins alone, without the orbital moment, which opposes the spin and is usually as large or larger. The real moments on uranium, and their order, may be quite different, or they may vanish.", "r²SCAN can give a metal moments that are too large, or that the real one lacks, and can choose the wrong order."], "caution": "Some of these results are doubtful; see the notes after them.", "structure": {"cell": {"a": 6.567, "b": 6.736, "c": 11.709, "alpha": 83.46, "beta": 75.16, "gamma": 80.54}, "sites": [["Li", "1a", 0, 0, 0], ["Li", "1h", 0.5, 0.5, 0.5], ["Li", "2i", 0.1528, 0.4855, 0.8188], ["Li", "2i", 0.3245, 0.014, 0.6594], ["Cu", "2i", 0.3865, 0.6643, 0.1827], ["U", "2i", 0.0767, 0.2531, 0.4173], ["U", "2i", 0.4072, 0.2457, 0.0875], ["S", "2i", 0.0325, 0.1515, 0.2091], ["S", "2i", 0.1456, 0.3818, 0.6123], ["S", "2i", 0.2204, 0.6265, 0.0391], ["S", "2i", 0.2809, 0.8904, 0.4676], ["S", "2i", 0.3641, 0.1251, 0.8782], ["S", "2i", 0.4553, 0.3708, 0.2897]], "relaxed_in": "r²SCAN", "starting_structure": "a calculated one from the Alexandria database"}, "values": {"magnetic_order": "ferromagnetic", "kind_of_order_is_decided_in_this_method": false, "net_moment_μB_per_formula_unit": 4.0, "magnetisation_T": 0.19, "site_moments_μB": {"Cu": -0.03, "U1": 1.87, "U2": 1.94, "S2": -0.06, "S5": -0.05, "S1": -0.07, "S6": -0.05, "S3": -0.05, "S4": -0.07}, "spin_polarisation_at_fermi_level_percent": 100, "whole_band_gap_of_the_insulating_spin_eV": 2.44, "with_spin_orbit": {"sizes_of_spin_moments_μB": {"U": 1.77}, "net_spin_moment_μB_per_formula_unit": 3.77}, "without_it_on_the_same_k_points": {"sizes_of_spin_moments_μB": {"U": 1.91}, "net_spin_moment_μB_per_formula_unit": 4.0}}, "ground_state": {"method": "r²SCAN", "program": "dft", "energy_above_hull_meV_per_atom": 43}, "notes_on_the_results": {"notes": ["By their coarse meshes of k-points, the list's energies can be several meV off.", "The runs in the list of orders had another structure, spin state or filling of the orbitals than the ground state, so their energies don't measure the coupling of its spins.", "The crystal's relaxation began in space group C2/m with 12 atoms in the primitive cell, and didn't keep that symmetry.", "The magnetic order is undecided, since an order that lay near or below parallel spins in rougher runs has no final run on this structure. The values are for the lowest that has one.", "This is the lowest state found from 21 collinear starts. The list's distances and energies, per U, are from rougher runs with fewer k-points, on one structure from earlier in the search, far from the final one. With the two compared states relaxed and with the full k-points, the best other state of short period (spins opposed in all of the pairs at 3.92 Å and half at 6.56 Å) lies 65 meV per U higher. An order that turns over less often, as with two layers up and two down, or unevenly, as with one spin in four, lies closer to parallel spins, at +25 meV per U with the full k-points, but isn't counted as the best other state. The list leaves out further states, from +142 up.", "Parallel spins gain 184 meV per U by a distortion that changes the crystal's symmetry, to which an opposed order led. Much of that gain may come from another filling of the f orbitals, and not from the atoms' moves.", "Another order, which lay 1.4 meV per U above parallel spins in the rougher runs, has no final run on this state's structure. So their lead may be smaller.", "It is a half-metal, with its gap in the minority spin. r²SCAN puts the filled 5f levels of uranium too high and the empty ones too low, which can close a gap, and then makes its magnetic order and spin polarisation unreliable.", "The ground state's bands, in r²SCAN, touch or overlap only slightly, and that functional can close a real gap."]}}